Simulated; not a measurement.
{"formula": "KPb2CeBr8", "space_group": "P2/m", "property": "Bader charges", "method": {"name": "r²SCAN+U (U = 1 eV on Ce), with Bader's analysis of the density", "program": "our DFT code", "known_error": "In our tests on over 100 crystals, our DFT code's and VASP's mean charges of an element differed by 0.01 e in the median, and by about 0.3 e at most, in perchlorates, where our DFT code's match a calculation with all the electrons."}, "notes": ["Sites are numbered by element in the order of the structure's list, and are given only where an element's atoms differ by 0.05 e or more.", "A Bader charge is not an oxidation state: in a salt it's usually smaller, and in an alloy it also counts how the atoms share the space.", "Our own script averages the atoms' charges, and gives any maximum of the density on a bond between two like atoms of a non-metal or metalloid to those atoms.", "The values leave out spin–orbit coupling.", "The remaining notes are on the crystal's structure and ground state.", "In our tests on UO₂, CeO₂ and CeF₃, the gap in r²SCAN+U was about 1 to 3 eV too narrow (against the measured gaps in Chen and Kaltsoyannis, J. Phys. Chem. C 126, 11426, 2022; Lukens et al., Chemical Science, 2023; and Itoh et al., Journal of Luminescence, 2009).", "r²SCAN+U can choose the wrong magnetic order, or give one to a crystal that really has none."], "caution": "The crystal's structure or ground state is in some doubt; see the notes after the results.", "structure": {"cell": {"a": 6.888, "b": 9.216, "c": 7.233, "beta": 90.64}, "sites": [["K", "1a", 0, 0, 0], ["Pb", "2l", 0.5, 0.2449, 0.5], ["Ce", "1b", 0, 0.5, 0], ["Br", "2m", 0.2646, 0, 0.6354], ["Br", "2n", 0.243, 0.5, 0.6655], ["Br", "4o", 0.2482, 0.2724, 0.1533]], "relaxed_in": "r²SCAN+U (U = 1 eV on Ce)", "starting_structure": "a calculated one from the Alexandria database"}, "values": {"mean_charges_e": {"K": 0.85, "Pb": 1.25, "Ce": 2.01, "Br": -0.67}, "charges_of_unlike_sites_e": {"Br1": -0.63, "Br2": -0.67, "Br3": -0.69}, "mean_basin_volumes_Å3": {"K": 21.8, "Pb": 26.4, "Ce": 21.3, "Br": 43.5}}, "ground_state": {"method": "r²SCAN+U", "program": "our DFT code", "energy_above_hull_meV_per_atom": 41, "magnetic_order": "ferromagnetic", "kind_of_order_is_decided_in_this_method": false}, "notes_on_the_results": {"notes": ["The basins leave out 3% of the cell, where the density is under 0.001 electrons per bohr³.", "The remaining notes are on the crystal's structure and ground state.", "The magnetic order is undecided, since the lowest states are too close to rank with confidence."]}, "run_times": {"this_property": ["Our DFT code, r²SCAN+U single point with Bader charges (12 atoms, 96 k-points, spin-polarised): 80 s on 16 vCPUs (Intel Xeon)."]}}